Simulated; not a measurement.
{"formula": "K2Au(HF2)F4", "space_group": "P-1", "property": "relaxed structure and formation energy", "method": {"name": "r²SCAN", "program": "our DFT code", "known_error": "On oxides and halides in our tests, it missed measured formation enthalpies by 0.07 eV per atom and volumes by 1% on average. Its competing phases and elements may have used any of our builds. Put on one zero, their energies agreed within 0.13 meV per atom in nine of ten, but about one magnetic run in fifty ended in another state."}, "notes": ["A learned potential took the relaxation's first steps, and DFT finished it. No distortion of lower symmetry was looked for, except any that an order of spins or orbitals brings, so the crystal may be unstable against one.", "The values with spin–orbit coupling rest on a further run, with no atom moved. All the others leave it out. In our tests on six compounds, our DFT code and VASP differed by 0.01 eV per atom on average in the coupling's effect on the formation energy.", "The hull is built from a list of measured and predicted phases of these elements, in the same method. Most of those were relaxed by a learned potential and then loosely by DFT, which in a few left the potential's cell as it was.", "In our tests the cohesive energies of 22 transition metals missed by 0.4 eV per atom on average, and a compound carries its elements' errors in proportion.", "A label such as F1 counts that element's sites, in the structure's order.", "The formation energy is relative to bcc K, fcc Au, H₂ molecules and F₂ molecules.", "Our list of phases has no other structure of this formula, so none was compared.", "In our tests on compounds of Rh, Ir, Pd, Pt or Au with oxygen or a halogen, the gap in r²SCAN was typically 30 to 50% narrower than HSE06's, which may itself be too wide.", "With spin–orbit coupling a gap in r²SCAN is usually too narrow, so it needn't be nearer the real one than the gap without."], "structure": {"cell": {"a": 4.952, "b": 6.135, "c": 6.497, "alpha": 103.46, "beta": 104.77, "gamma": 109.96}, "sites": [["K", "2i", 0.444, 0.2865, 0.6786], ["Au", "1a", 0, 0, 0], ["H", "1g", 0, 0.5, 0.5], ["F", "2i", 0.1097, 0.41, 0.3943], ["F", "2i", 0.134, 0.9088, 0.262], ["F", "2i", 0.4152, 0.2405, 0.0731]], "relaxed_in": "r²SCAN", "before_relaxation": {"source": "a calculated one from the Alexandria database", "space_group": "P-1", "cell": {"a": 5.248, "b": 6.228, "c": 6.334, "alpha": 101.8, "beta": 107.55, "gamma": 110.41}, "sites": [["K", "2i", 0.4599, 0.289, 0.6849], ["Au", "1a", 0, 0, 0], ["H", "1g", 0, 0.5, 0.5], ["F", "2i", 0.1084, 0.4151, 0.3965], ["F", "2i", 0.1306, 0.8974, 0.2724], ["F", "2i", 0.4115, 0.2364, 0.0844]]}}, "values": {"formation_energy_eV_per_atom": -2.111, "energy_above_hull_meV_per_atom": 39, "cohesive_energy_eV_per_atom": 3.38, "band_gap_eV": 3.14, "gap_is_direct": false, "least_direct_gap_eV": 3.18, "density_g_per_cm3": 3.86, "volume_Å3_per_atom": 16.79, "magnetic_order": "none", "formation_energy_with_spin_orbit_eV_per_atom": -2.123, "band_gap_with_spin_orbit_eV": 2.98, "least_direct_gap_with_spin_orbit_eV": 3.02, "dimensions_of_bonding": 3, "is_polar": false, "nearest_neighbours_Å": {"H–F": 1.14, "Au–F": 1.93, "K–F": 2.58}, "neighbours": {"K": "7 F at 2.58 to 2.87 Å", "Au": "4 F (2 at 1.93 and 2 at 1.94 Å) [AuF₄ square]", "H": "2 F at 1.14 Å (180° apart)", "F1": "1 H at 1.14 Å and 2 K at 2.58 and 2.59 Å (K–F–K 97°)", "F2": "1 Au at 1.94 Å and 3 K (1 at 2.73, 1 at 2.75 and 1 at 2.87 Å)", "F3": "1 Au at 1.93 Å and 2 K at 2.68 and 2.72 Å"}, "shortest_distances_of_other_pairs_Å": {"K–Au": 3.7, "K–K": 3.88}, "lowest_mixture_of_other_formulas": [{"formula": "KAuF4", "space_group": "I4/mcm", "share_of_atoms": 0.6, "formation_energy_eV_per_atom": -1.965, "structure_is_from": "the Materials Project"}, {"formula": "KHF2", "space_group": "I4/mcm", "share_of_atoms": 0.4, "formation_energy_eV_per_atom": -2.428, "structure_is_from": "the Materials Project"}], "energy_above_that_mixture_meV_per_atom": 39}, "notes_on_the_results": {"notes": ["No moments survive from a start with parallel spins.", "The band gap is indirect, from the zone-boundary point k = (0.5, 0, −0.5) to a point near k = (−0.28, 0.47, 0.28). The least direct gap lies at the zone-boundary point k = (0.5, 0, −0.5). Here k is in the reciprocal axes of the conventional cell."]}, "run_times": {"relaxation_and_ground_state": ["The learned potential PET-MAD, first guess at the structure, which DFT may not use (10 atoms): 11 s on 4 vCPUs (AMD EPYC).", "Our DFT code, r²SCAN single point, 2 runs (10 atoms): 8 s (36 k-points) and 16 s (60 k-points, spin-polarised) on 4 vCPUs (Intel Xeon).", "Our DFT code, r²SCAN single point (10 atoms, 252 k-points): 9 s on 16 vCPUs (Intel Xeon).", "Our DFT code, r²SCAN relaxation (10 atoms, 60 k-points, 6 steps): 12 s on 16 vCPUs (Intel Xeon).", "Our DFT code, r²SCAN single point with band energies (10 atoms, 60 k-points, bands at 216 k-points): 9 s on 16 vCPUs (Intel Xeon).", "Our DFT code, r²SCAN single point with band energies (10 atoms, 60 k-points, bands at 68 k-points): 16 s on 4 vCPUs (Intel Xeon).", "Our DFT code, r²SCAN+SOC single point with band energies, 2 runs (10 atoms, 36 k-points): 9 s (bands at 13 k-points) and 13 s (with a search for the band edges over many further k-points) on 16 vCPUs (Intel Xeon).", "Together these used 17 vCPU-minutes."]}}